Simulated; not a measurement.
{"material": "amorphous Hf₇₃Ba₂₇ oxynitride with 49% N", "nominal_atomic_percent": {"Ba": 11.3, "Hf": 30.55, "N": 28.49, "O": 29.66}, "how_its_cells_were_made": "The learned potential PET-MAD-S 1.6 cooled 6 melts of about 98 atoms (starting temperature 4500 K) at 99 to 300 K/ps, with its pressure corrected to DFT's, to 45% of their starting temperature, and then to 300 K in a few ps. VASP, in r²SCAN+rVV10 without spin, then relaxed each glass's atoms and volume at 0 K. Springs kept the hot anions from pairing. So fast a quench leaves more disorder than a real glass has, and the composition may really crystallise or unmix.", "cell": "Number 1 of 6. One cell's values scatter about the glass's.", "atoms_in_the_cell": {"Ba": 11, "Hf": 30, "N": 28, "O": 29}, "structure": {"method": "A learned potential's quench, last relaxed in r²SCAN+rVV10 by our DFT code.", "cubic_cell_side_angstrom": 11.534, "positions_angstrom": {"Ba": [[3.57, 7.64, 6.59], [6.93, 6.61, 5.21], [9.91, 0.39, 5.63], [7.24, 2.47, 3.23], [7.49, 2.23, 8.67], [0.66, 6.84, 4.86], [1.07, 1.49, 0.93], [7.07, 6.53, 8.65], [1.22, 10.29, 6.74], [3.43, 0.42, 4.39], [5.25, 10.94, 0.48]], "Hf": [[1.81, 5.37, 1.95], [3.69, 8.6, 2.83], [7.1, 4.59, 0.01], [7.46, 9.75, 9.39], [4.11, 4.36, 5.71], [2.2, 10.35, 10.41], [9.53, 8.82, 3.8], [0.14, 3.15, 3.76], [1.33, 4.02, 7.0], [11.07, 2.1, 8.95], [4.11, 3.0, 0.16], [9.69, 4.23, 5.87], [1.54, 4.75, 10.39], [4.29, 4.5, 8.78], [10.0, 8.15, 7.36], [1.19, 7.51, 9.23], [9.25, 10.65, 1.29], [4.46, 7.4, 11.03], [10.09, 7.87, 11.12], [7.13, 7.49, 1.11], [10.14, 5.16, 8.7], [2.7, 1.46, 8.46], [8.85, 5.43, 2.69], [10.68, 10.79, 9.93], [4.57, 10.39, 8.5], [4.77, 5.33, 2.75], [10.11, 4.5, 0.27], [1.03, 8.37, 1.01], [7.01, 10.47, 3.41], [6.95, 10.15, 6.45]], "N": [[9.46, 6.05, 6.89], [2.89, 4.64, 3.45], [0.79, 6.46, 11.44], [9.06, 6.48, 0.72], [0.95, 2.0, 7.47], [9.8, 3.27, 7.66], [8.01, 8.78, 7.69], [8.93, 9.59, 10.93], [3.25, 6.07, 9.66], [0.12, 4.34, 5.39], [8.61, 4.62, 10.12], [5.2, 5.36, 7.13], [3.76, 0.14, 9.88], [0.74, 5.24, 8.52], [11.36, 4.44, 2.14], [7.75, 9.09, 4.77], [0.4, 9.08, 10.59], [3.48, 3.15, 7.24], [8.56, 3.78, 1.33], [5.64, 8.96, 9.85], [6.91, 6.07, 2.46], [6.62, 11.21, 8.28], [10.32, 7.22, 9.24], [6.18, 6.38, 11.08], [2.71, 9.5, 0.82], [11.38, 3.46, 10.49], [2.75, 9.07, 8.92], [0.91, 0.36, 9.67]], "O": [[2.98, 3.12, 9.85], [1.18, 1.5, 3.62], [5.48, 3.86, 1.33], [8.29, 4.57, 4.45], [4.55, 7.09, 3.87], [10.7, 8.97, 1.66], [5.17, 9.5, 6.59], [7.07, 0.21, 5.02], [5.27, 8.38, 1.22], [10.52, 0.2, 0.32], [10.55, 10.06, 8.05], [7.99, 9.06, 2.14], [5.64, 3.59, 10.17], [3.82, 1.43, 1.17], [5.06, 10.25, 3.13], [3.41, 0.1, 7.15], [9.54, 10.85, 3.33], [2.38, 3.89, 0.62], [2.72, 9.41, 4.37], [0.71, 7.87, 7.33], [1.78, 7.4, 2.6], [10.61, 9.02, 5.46], [5.51, 4.14, 4.28], [3.69, 6.26, 1.18], [2.51, 5.45, 6.11], [9.82, 6.86, 3.72], [7.5, 0.11, 1.75], [9.55, 0.82, 9.21], [9.91, 2.51, 4.39]]}}, "density": {"method": "The volume that VASP's r²SCAN+rVV10 gave after the learned potential's quench.", "known_error": "It was 4% from the measured density (root mean square) in 45 oxide glasses and dense films.", "g_per_cm3": 8.36}, "thermal_conductivity": {"method": "Calculated by the harmonic theory of Allen and Feldman, in r²SCAN+rVV10 without spin, by our plane-wave PAW DFT code. That relaxed the cell's atoms again at its volume, to 0.003 eV/Å, and found its force constants by perturbation theory, at 500 eV and Γ. They were interpolated to 4×4×4 wavevectors, with the long-ranged forces of the Born charges. A mode's diffusivity sums its couplings to the others by the heat flux, and we gave that sum's delta function a Gaussian's standard deviation of 0.96 meV, which is four spacings of the lower half of the modes. The modes have Bose–Einstein statistics, and the structure is frozen at every temperature. Anharmonicity, the long free paths of sound waves, any electrons' heat and a film's interfaces are left out.", "known_error": "It usually reads low, and it failed its check on films. For about 55 bulk oxide glasses at room temperature, it gave a median 0.8 of the measured value, and 0.65 to 1.1 for eight in ten. About a quarter of those were measured as diffusivities, which we multiplied by our own heat capacities. For 19 oxide and nitride films the median was 0.8 too, but that range was 0.5 to 1.6, and it predicted the changes between one laboratory's films no better than assuming none. In–Zn and In–Ga–Zn oxides read 0.45 to 0.75, and no oxide of Hf or Zr could be checked. Other temperatures are nearly unchecked, and the cold values can be much lower still, as Si₃N₄'s was at 100 K.", "at_300_k_w_per_m_k": 0.595, "along_x_y_and_z_at_300_k_w_per_m_k": [0.626, 0.539, 0.62], "by_temperature_w_per_m_k": {"100 K": 0.34, "150 K": 0.434, "200 K": 0.506, "250 K": 0.558, "300 K": 0.595, "400 K": 0.641, "500 K": 0.667, "600 K": 0.682}}, "dielectric_response": {"method": "Perturbation theory in r²SCAN+rVV10 by our DFT code, on a shifted 2×2×2 mesh, with the ions' part from the harmonic modes at Γ. One soft mode can dominate that part in a cell.", "known_error": "These weren't themselves checked against measurements. In 356 oxide cells both constants were a median 2% above those of a method in VASP, whose static constant erred by about 25% against measured oxides. That one was 1.6 to 1.8 times too high for five of nine films with much La or Zr, and only 0.4 to 0.6 of the four highest measured constants, those of Nb₂O₅, SrTa₂O₆, LaLuO₃ and a bismuth borate.", "electronic_dielectric_constant": 5.28, "static_dielectric_constant": 22.0, "mean_born_charges_e": {"Ba": 2.86, "Hf": 4.41, "N": -3.14, "O": -2.62}}, "notes_on_the_results": {"remarks": ["1 of the 6 melts showed Bragg peaks at first, and ended amorphous only when cooled again, faster."]}, "run_times": ["r²SCAN+rVV10 relaxation, perturbation theory with a field and Allen–Feldman sums in our DFT code (98 atoms): 894 s on 16 vCPUs (AMD EPYC)."]}